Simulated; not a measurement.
{"formula": "AuSn2As3", "space_group": "Cc", "property": "band gap", "method": {"name": "HSE06, without phonons or spin–orbit coupling, but for the values that name the coupling", "program": "dft", "known_error": "In our tests HSE06 closed several narrow gaps, of up to 0.3 eV, and an optical one of 0.75 eV. A zero can also be false where the real crystal has a lower symmetry."}, "structure": {"cell": {"a": 7.327, "b": 12.757, "c": 7.386, "beta": 109.32}, "sites": [["Au", "4a", 0, 0.0886, 0], ["Sn", "4a", 0.0102, 0.248, 0.5214], ["Sn", "4a", 0.0296, 0.4201, 0.021], ["As", "4a", 0.3713, 0.0828, 0.1395], ["As", "4a", 0.3955, 0.2514, 0.6383], ["As", "4a", 0.4061, 0.4266, 0.1454]], "relaxed_in": "r²SCAN+rVV10", "starting_structure": "a calculated one from the Alexandria database"}, "values": {"band_gap_eV": 0.0, "band_gap_with_spin_orbit_eV": 0.0}, "ground_state": {"method": "r²SCAN+rVV10", "program": "dft", "energy_above_hull_meV_per_atom": 58, "band_gap_eV": 0.0, "band_gap_with_spin_orbit_eV": 0.0, "magnetic_order": "none"}, "notes_on_the_results": {"notes": ["The valence and conduction bands overlap, by at least 0.09 eV.", "When HSE06 is made self-consistent with spin–orbit coupling, any gap is still under 0.05 eV."]}, "run_times": {"this_property": ["HSE06 single point with band energies (12 atoms, 60 k-points, bands at 9 k-points): 1.7 min on 16 vCPUs (AMD EPYC).", "HSE06+SOC single point with band energies (12 atoms, 60 k-points, bands at 2 k-points): 15 min on 16 vCPUs (AMD EPYC).", "Together these used 4.5 vCPU-hours."]}}